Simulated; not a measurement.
{"formula": "NaLaW2O8", "space_group": "I-4", "property": "effective masses", "method": {"name": "r²SCAN without spin–orbit coupling or phonons, as the bare bands' conductivity masses, averaged over each edge's carriers at 300 K", "program": "The DFT code and BoltzTraP2 26.3.1", "known_error": "We have no test on bands as narrow as its holes', whose masses depend strongly on the functional, and whose real carriers often hop as small polarons, while in our tests the electrons' masses of 12 semiconductors were 8% off HSE06's."}, "notes": ["A carrier's mass is the harmonic mean over directions.", "The distance to the next band is the least at one k-point, among the states within 0.1 eV of the edge.", "A density-of-states mass gives the effective density of states at 300 K, and can lie under the conductivity mass where a band isn't parabolic.", "Spin–orbit coupling on its heavy atoms can change the masses markedly.", "Coordinates of k are in the reciprocal axes of the conventional cell.", "The remaining notes are on the crystal's structure and ground state.", "In a wide-gap oxide of Ti, V, Nb, Ta, Mo or W, the gap in r²SCAN is typically 0 to 15% below the measured edge of absorption, by our tests."], "structure": {"cell": {"a": 5.362, "c": 11.568}, "sites": [["Na", "2a", 0, 0, 0], ["La", "2c", 0, 0.5, 0.25], ["W", "2b", 0, 0, 0.5], ["W", "2d", 0, 0.5, 0.75], ["O", "8g", 0.1449, 0.2344, 0.4132], ["O", "8g", 0.1498, 0.7375, 0.8333]], "relaxed_in": "r²SCAN", "starting_structure": "a calculated one from the Materials Project"}, "values": {"electron_mass_mₑ": 2.4, "electron_masses_by_direction_mₑ": {"in the ab plane": 2.1, "along c": 3.2}, "electron_density_of_states_mass_mₑ": 2.1, "effective_density_of_conduction_states_at_300_K_per_cm3": 7.4e+19, "conduction_bottom_at": "zone-boundary point k = (0, 0, 1)", "distance_to_the_next_conduction_band_eV": 0.22, "hole_mass_mₑ": 3.9, "hole_masses_by_direction_mₑ": {"in the ab plane": 2.8, "along c": 20}, "hole_density_of_states_mass_mₑ": 8.0, "effective_density_of_valence_states_at_300_K_per_cm3": 5.7e+20, "valence_top_at": "Γ", "distance_to_the_next_valence_band_eV": 0.0}, "ground_state": {"method": "r²SCAN", "program": "dft", "energy_above_hull_meV_per_atom": 0, "magnetic_order": "none"}, "notes_on_the_results": {"notes": ["Two bands meet at the valence top, to within 5 meV."]}, "run_times": {"this_property": ["r²SCAN single point with band energies, 2 runs (12 atoms, 75 k-points): 8 s (bands at 1 k-point) and 29 s (bands at 67 k-points) on 4 vCPUs (Intel Xeon).", "r²SCAN single point with band energies, 4 runs (12 atoms, 75 k-points): from 17 s (bands at 288 k-points) to 35 s (bands at 168 k-points) on 16 vCPUs (Intel Xeon), summing to 1.8 min.", "BoltzTraP2, band interpolation and Boltzmann transport (12 atoms, 7 bands, 491 irreducible k-points): 9 s on 4 vCPUs (AMD EPYC).", "Together these used 32 vCPU-minutes."]}}